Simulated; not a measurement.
{"material": "amorphous SiO₂/largely crystalline HfO₂ with an oxide layer of 75% Ac and 25% Lu", "family": "dipole layers between amorphous silica and largely crystalline hafnia", "design": {"dopant": "Ac", "codopant": "Lu", "share": 25}, "added_cations_1e14_per_cm2": {"Ac": 5.44, "Lu": 1.81}, "method": "Learned potentials made this structure. NEP89 quenched the two films, and PET-MAD relaxed them, and then, with every mass set to 25 u, melted the middle of the stack at 5000 K, held it at 3200 K for 4.5 ps, cooled it to 1400 K in 9 ps and then to 100 K, and relaxed it. r²SCAN at 500 eV (PAW, Γ point, dipole correction) then relaxed it for up to 12 steps, towards 0.12 eV/Å. Atoms tagged 0 stayed where the potentials put them, and those tagged 2 moved as one body. The undoped stacks' and crystalline oxides' values were calculated beforehand in the DFT code, with the same PAW files. A threshold shift is the vacuum step of a blank, which is the same stack with a layer of HfO₂, less this stack's.", "check_against_measurements": "This method missed its check: for six elements, differences between mean shifts were 0.32 V off, where 0.25 was allowed and predicting no change gives 0.44. That supports a large change's direction, and not its size. The other quantities are unchecked. No measured shift was compared for Ac. No measured shift was compared for Lu.", "limits": "There is no silicon channel, gate metal or fixed charge, and the layer was put at the interface by hand. The potentials have no explicit long-range electrostatics. PET-MAD's energies favour large dipoles more than r²SCAN's do, so it probably exaggerates differences between layers. The slab's free faces can set its gap. The melt's height is fixed by an assumed volume for each oxide, which the added thickness mostly repeats.", "note": "This is one small glass. Its step scatters from glass to glass by 0.6 to 1.2 V, depending on the layer, so only the mean of many is a prediction. A state's shares are as the DFT code divides it among the atoms, and another division would give other shares.", "zero_of_the_shifts": "The blank only adds HfO₂ to HfO₂, which should shift nothing, yet its vacuum step lies 0.26 ± 0.05 V from that of the stack with no layer, for an unknown cause. So the zero of these shifts is unsure by about that much, and those from the blank were mostly more negative than the measured ones.", "threshold_shift_of_all_cells_V": {"mean": -0.499, "standard_error": 0.071, "cells": 128, "mean_from_the_stack_with_no_layer": -0.234}, "r2SCAN": {"vacuum_step_hafnia_less_silica_eV": -1.239, "slab_gap_eV": 4.266, "highest_filled_state_shares": {"Si": 0.01, "O": 0.93, "Hf": 0.02, "Lu": 0.02, "Ac": 0.03}, "lowest_empty_state_shares": {"Si": 0.01, "O": 0.43, "Hf": 0.55, "Lu": 0.0, "Ac": 0.02}, "threshold_shift_V": -0.693, "largest_force_left_eV_per_angstrom": 0.815, "dopants": {"Ac": {"effective_coordination_number": 5.92, "oxygen_bond_angstrom": 2.563, "share_of_its_oxygens_on_Si": 0.5, "share_of_its_oxygens_on_Hf": 0.57}, "Lu": {"effective_coordination_number": 5.53, "oxygen_bond_angstrom": 2.242, "share_of_its_oxygens_on_Si": 0.25, "share_of_its_oxygens_on_Hf": 0.75}}, "Si_O_Si_bridges": 41, "oxygens_on_one_Si": 14, "O_O_bonds": 0}, "structure_from_the_learned_potentials": {"cell_angstrom": [10.5, 10.5, 30.0], "elements": "Si O O O O Si Si O O O Si O Si O O Si Si O Si Si O O O O O O O Si O O Si O O O O O O O Si O Si Si O O Si O Si O O O O Si O O O O Si O O O Si O O Si O O Si O O Si Si Si O Hf Hf O O O O O O O O Hf O Hf O O O O O Hf O Hf O Hf O O O O O Hf Hf O O Hf Hf O O O O O Hf Hf O O O O Hf Hf O O O O Hf Hf O O O O Hf Hf O O Hf Hf O Hf Hf O O O Hf O Lu O O O Ac O Lu O O Ac O Ac O Ac Ac O Ac O O O", "tags": "00000101101101110010101010110010110000110110010101101101111000011010010022122212111111222121212112212111221211122211112212211211122222211221221111111111111111111111", "positions_angstrom": [[2.89, 8.423, 5.948], [7.888, 6.806, 6.296], [8.286, 2.009, 7.274], [9.665, 8.575, 5.8], [4.387, 8.602, 5.373], [1.746, 0.662, 12.429], [6.776, 9.222, 8.83], [4.041, 3.243, 10.095], [7.304, 4.01, 13.356], [8.072, 8.752, 7.966], [2.162, 8.338, 13.403], [0.172, 6.35, 10.51], [1.938, 3.24, 7.015], [7.31, 10.42, 9.802], [2.136, 2.212, 15.679], [9.132, 6.058, 10.098], [1.843, 8.073, 8.489], [3.144, 2.26, 6.535], [6.738, 7.592, 11.162], [1.388, 6.0, 6.49], [6.297, 2.121, 10.639], [4.971, 0.527, 5.783], [2.991, 1.693, 12.592], [1.742, 9.541, 5.591], [2.475, 5.147, 10.752], [8.966, 5.626, 8.484], [8.299, 7.377, 10.607], [0.807, 2.803, 16.386], [0.643, 9.047, 7.948], [0.4, 2.81, 6.711], [0.11, 1.617, 10.339], [2.182, 4.626, 6.252], [6.45, 6.087, 11.871], [3.192, 5.29, 15.947], [7.006, 9.18, 5.538], [5.868, 2.868, 6.227], [1.496, 6.551, 8.021], [10.315, 5.756, 6.192], [1.708, 6.588, 10.921], [6.074, 8.071, 9.756], [8.16, 8.385, 6.371], [7.534, 1.087, 10.919], [9.073, 1.696, 10.937], [10.125, 0.452, 6.32], [8.85, 5.644, 6.861], [1.105, 2.909, 10.768], [0.329, 9.528, 6.41], [5.988, 4.829, 15.572], [4.987, 1.571, 8.286], [1.011, 0.425, 10.957], [4.906, 2.999, 13.961], [9.874, 1.693, 7.292], [2.184, 7.892, 10.051], [7.257, 0.685, 12.452], [2.157, 7.042, 5.513], [8.667, 4.913, 11.198], [7.81, 5.333, 12.541], [0.552, 1.11, 13.402], [2.132, 6.977, 12.441], [5.635, 9.435, 7.703], [4.702, 1.822, 6.694], [6.578, 3.609, 8.589], [3.113, 8.473, 7.565], [6.302, 3.552, 14.615], [2.572, 9.739, 12.636], [1.97, 3.516, 8.6], [2.442, 3.66, 10.097], [10.328, 1.296, 8.777], [8.047, 4.34, 6.397], [5.436, 2.692, 9.395], [7.188, 3.207, 7.119], [5.518, 9.542, 6.089], [3.456, 2.083, 22.8], [10.455, 0.612, 24.193], [3.53, 4.187, 20.297], [6.951, 2.082, 22.804], [5.2, 4.57, 24.57], [5.206, 7.011, 24.62], [1.612, 8.346, 20.991], [5.207, 9.819, 24.566], [10.033, 0.902, 19.544], [3.387, 9.226, 19.193], [8.747, 8.924, 20.99], [3.234, 7.319, 20.104], [6.666, 9.375, 14.93], [1.461, 1.746, 19.253], [10.452, 4.61, 22.612], [10.45, 7.334, 22.807], [10.46, 9.861, 22.608], [7.068, 8.284, 18.867], [1.708, 9.816, 24.564], [8.899, 7.222, 18.564], [3.453, 4.611, 22.614], [7.051, 4.65, 20.432], [10.453, 2.085, 22.806], [10.482, 4.862, 20.468], [7.678, 0.284, 17.773], [3.454, 7.331, 22.81], [8.701, 4.57, 24.568], [1.992, 5.708, 20.466], [6.958, 7.329, 22.801], [3.771, 0.029, 20.581], [1.579, 5.518, 17.159], [1.457, 3.311, 20.75], [1.708, 1.758, 24.616], [3.456, 0.612, 24.191], [6.552, 9.198, 16.911], [8.699, 7.014, 24.627], [5.062, 8.623, 21.009], [2.907, 6.845, 18.169], [8.764, 3.601, 20.837], [3.46, 9.856, 22.609], [6.954, 5.864, 24.197], [8.702, 3.2, 23.095], [8.491, 6.099, 20.267], [4.72, 5.914, 20.091], [6.908, 2.206, 15.3], [3.738, 4.052, 18.359], [6.952, 0.614, 24.195], [8.703, 8.45, 23.092], [5.231, 7.644, 16.694], [1.701, 4.566, 24.568], [8.707, 9.823, 24.56], [3.495, 1.757, 19.5], [9.719, 0.146, 17.566], [1.703, 8.447, 23.092], [6.597, 4.338, 18.546], [10.086, 8.837, 18.67], [5.32, 3.432, 20.959], [5.201, 1.763, 24.622], [5.202, 3.202, 23.095], [5.206, 8.448, 23.093], [1.697, 7.008, 24.622], [6.954, 9.86, 22.612], [10.449, 5.862, 24.198], [6.826, 9.432, 20.458], [1.754, 0.448, 20.801], [1.704, 3.2, 23.092], [3.45, 5.862, 24.2], [1.335, 0.367, 17.744], [8.701, 1.762, 24.622], [6.955, 4.607, 22.613], [0.119, 9.695, 20.532], [10.419, 5.746, 18.645], [9.668, 7.585, 15.11], [6.217, 8.56, 12.323], [0.614, 4.272, 15.659], [3.423, 8.198, 14.428], [8.914, 0.907, 14.3], [4.961, 10.441, 16.899], [4.917, 5.59, 17.47], [5.766, 0.532, 20.036], [9.964, 1.869, 16.369], [5.679, 2.018, 18.021], [8.195, 7.339, 16.73], [2.641, 3.794, 14.064], [9.466, 9.654, 15.848], [5.726, 7.161, 14.331], [5.096, 0.499, 13.53], [8.396, 6.399, 13.617], [2.794, 9.007, 16.848], [0.703, 8.514, 13.988], [0.788, 7.095, 16.373], [1.052, 3.324, 17.944]]}, "structure_after_r2SCAN": {"cell_angstrom": [10.5, 10.5, 30.0], "elements": "Si O O O O Si Si O O O Si O Si O O Si Si O Si Si O O O O O O O Si O O Si O O O O O O O Si O Si Si O O Si O Si O O O O Si O O O O Si O O O Si O O Si O O Si O O Si Si Si O Hf Hf O O O O O O O O Hf O Hf O O O O O Hf O Hf O Hf O O O O O Hf Hf O O Hf Hf O O O O O Hf Hf O O O O Hf Hf O O O O Hf Hf O O O O Hf Hf O O Hf Hf O Hf Hf O O O Hf O Lu O O O Ac O Lu O O Ac O Ac O Ac Ac O Ac O O O", "tags": "00000101101101110010101010110010110000110110010101101101111000011010010022122212111111222121212112212111221211122211112212211211122222211221221111111111111111111111", "positions_angstrom": [[2.89, 8.423, 5.948], [7.888, 6.806, 6.296], [8.286, 2.009, 7.274], [9.665, 8.575, 5.8], [4.387, 8.602, 5.373], [1.959, 0.487, 12.239], [6.776, 9.222, 8.83], [4.088, 3.236, 10.08], [7.153, 3.683, 13.122], [8.072, 8.752, 7.966], [1.966, 8.205, 13.348], [0.136, 6.242, 10.464], [1.938, 3.24, 7.015], [7.329, 10.4, 9.772], [2.129, 1.69, 16.109], [9.104, 5.949, 10.091], [1.843, 8.073, 8.489], [3.144, 2.26, 6.535], [6.644, 7.351, 11.068], [1.388, 6.0, 6.49], [6.379, 2.076, 10.628], [4.971, 0.527, 5.783], [3.354, 1.304, 12.269], [1.742, 9.541, 5.591], [2.5, 5.133, 10.68], [8.966, 5.626, 8.484], [8.251, 7.226, 10.658], [0.724, 2.317, 16.598], [0.643, 9.047, 7.948], [0.4, 2.81, 6.711], [0.15, 1.567, 10.34], [2.182, 4.626, 6.252], [6.389, 5.787, 11.657], [3.3, 4.93, 15.621], [7.006, 9.18, 5.538], [5.868, 2.868, 6.227], [1.496, 6.551, 8.021], [10.315, 5.756, 6.192], [1.655, 6.512, 10.881], [6.109, 7.984, 9.666], [8.16, 8.385, 6.371], [7.572, 1.009, 10.94], [9.133, 1.597, 10.999], [10.125, 0.452, 6.32], [8.85, 5.644, 6.861], [1.179, 2.827, 10.772], [0.329, 9.528, 6.41], [6.081, 4.29, 15.447], [4.987, 1.571, 8.286], [1.025, 0.324, 10.886], [5.108, 2.26, 14.117], [9.874, 1.693, 7.292], [2.137, 7.851, 10.056], [7.35, 0.387, 12.402], [2.157, 7.042, 5.513], [8.648, 4.682, 11.036], [7.724, 4.999, 12.357], [0.996, 1.161, 13.377], [1.864, 6.831, 12.447], [5.635, 9.435, 7.703], [4.702, 1.822, 6.694], [6.578, 3.609, 8.589], [3.113, 8.473, 7.565], [6.482, 3.027, 14.498], [2.51, 9.462, 12.471], [1.97, 3.516, 8.6], [2.485, 3.627, 10.089], [10.328, 1.296, 8.777], [8.047, 4.34, 6.397], [5.482, 2.661, 9.418], [7.188, 3.207, 7.119], [5.518, 9.542, 6.089], [3.67, 1.258, 22.51], [10.669, -0.212, 23.903], [3.717, 3.464, 20.025], [7.165, 1.258, 22.514], [5.414, 3.745, 24.28], [5.42, 6.187, 24.33], [1.805, 7.564, 20.717], [5.421, 8.995, 24.276], [10.148, 0.144, 19.494], [3.619, 8.56, 19.019], [8.936, 8.052, 20.655], [3.416, 6.617, 19.825], [6.786, 8.433, 14.697], [1.614, 0.968, 19.168], [10.666, 3.786, 22.322], [10.664, 6.509, 22.517], [10.674, 9.037, 22.318], [7.107, 7.382, 18.689], [1.922, 8.992, 24.274], [9.03, 6.537, 18.452], [3.666, 3.787, 22.324], [7.34, 3.85, 20.197], [10.667, 1.261, 22.516], [10.74, 4.048, 20.005], [7.749, -0.674, 18.175], [3.667, 6.507, 22.52], [8.915, 3.746, 24.278], [2.165, 4.941, 20.145], [7.171, 6.505, 22.511], [4.0, -0.67, 20.422], [1.642, 5.303, 16.742], [1.76, 2.537, 20.578], [1.921, 0.934, 24.326], [3.67, -0.212, 23.901], [6.812, 8.451, 16.676], [8.913, 6.19, 24.337], [5.311, 7.909, 20.738], [3.009, 6.293, 17.925], [8.966, 2.747, 20.555], [3.673, 9.032, 22.319], [7.168, 5.039, 23.907], [8.916, 2.376, 22.805], [8.835, 5.24, 20.044], [4.849, 5.204, 19.779], [7.431, 1.874, 15.061], [3.963, 3.316, 18.077], [7.166, -0.21, 23.905], [8.917, 7.625, 22.802], [5.35, 7.037, 16.532], [1.915, 3.742, 24.278], [8.921, 8.998, 24.27], [3.629, 1.005, 19.238], [9.732, -0.492, 17.531], [1.916, 7.623, 22.802], [6.816, 3.693, 18.322], [10.215, 8.144, 18.404], [5.532, 2.686, 20.653], [5.415, 0.939, 24.332], [5.416, 2.378, 22.805], [5.42, 7.624, 22.803], [1.911, 6.184, 24.332], [7.168, 9.035, 22.322], [10.662, 5.038, 23.908], [7.06, 8.799, 20.084], [1.934, -0.322, 20.641], [1.918, 2.376, 22.802], [3.664, 5.037, 23.91], [1.337, -0.392, 17.669], [8.915, 0.938, 24.332], [7.168, 3.783, 22.323], [0.32, 8.898, 20.269], [10.666, 5.229, 18.322], [9.531, 7.21, 14.876], [5.925, 8.211, 12.203], [0.619, 3.731, 15.797], [3.284, 8.027, 14.312], [9.248, 0.519, 14.105], [5.306, 9.867, 16.527], [5.095, 4.97, 17.345], [5.893, -0.08, 20.011], [9.972, 1.281, 16.446], [5.808, 1.366, 17.949], [8.398, 6.685, 16.588], [2.763, 2.948, 14.2], [9.028, 9.205, 15.805], [5.424, 6.472, 14.176], [5.246, -0.238, 13.504], [8.35, 6.006, 13.444], [3.06, 8.597, 16.728], [0.489, 8.591, 13.884], [0.881, 6.801, 15.895], [0.766, 2.67, 18.23]]}, "run_times": ["melt and quench of 2 cells with the learned potential PET-MAD, 64 runs (164 atoms): 3,224 to 7,169 s each on 4 vCPUs (AMD EPYC, Intel Xeon).", "r²SCAN relaxation, 128 runs (164 atoms): 343 to 2,541 s each on 16 vCPUs (AMD EPYC, Intel Xeon).", "HSE06 single point, 4 runs (164 atoms): 760 to 2,092 s each on 16 vCPUs (AMD EPYC, Intel Xeon)."]}